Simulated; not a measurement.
{"formula": "BaAgZrF7", "space_group": "Pnma", "property": "electric field gradients and quadrupole couplings", "method": {"name": "r²SCAN", "program": "dft", "known_error": "In our tests on 74 crystals, 83 quadrupole couplings of various elements lay typically 10% from the measured ones, and within 25% four times in five, though small ones can be far off."}, "notes": ["The gradients are for atoms at rest. Vzz is the tensor's principal value of largest size. A coupling is the size of eQVzz/h, for the isotope's tabulated quadrupole moment Q (Stone, IAEA, INDC(NDS)-0833, 2021). A site's number counts its element's sites in the structure's order.", "The remaining notes are on the crystal's structure and ground state.", "r²SCAN puts Cu's and Ag's filled d levels too high, so such a compound's gap is typically 1 to 2 eV too narrow, and can close."], "caution": "Some of these results are doubtful; see the notes after them.", "values": {"sites": {"Ag": {"Vzz_1e21_V_per_m2": -2.01, "asymmetry": 0.27}, "Ba": {"Vzz_1e21_V_per_m2": -4.44, "asymmetry": 0.41, "Vzz_axis": "along b (towards a neighbouring F)", "isotope": "137Ba", "quadrupole_coupling_size_MHz": 25.3, "highest_NQR_line_MHz": 13.0}, "Zr": {"Vzz_1e21_V_per_m2": 7.05, "asymmetry": 0.64, "isotope": "91Zr", "quadrupole_coupling_size_MHz": 30.0, "highest_NQR_line_MHz": 8.42}, "F1": {"Vzz_1e21_V_per_m2": 5.41, "asymmetry": 0.8}, "F2": {"Vzz_1e21_V_per_m2": 4.15, "asymmetry": 0.44}, "F3": {"Vzz_1e21_V_per_m2": 3.26, "asymmetry": 0.85}, "F4": {"Vzz_1e21_V_per_m2": -3.27, "asymmetry": 0.95}}}, "structure": {"cell": {"a": 9.195, "b": 5.592, "c": 11.431}, "sites": [["Ag", "4c", 0.1321, 0.25, 0.0525], ["Ba", "4c", 0.0361, 0.25, 0.6731], ["Zr", "4c", 0.2406, 0.25, 0.357], ["F", "4c", 0.0146, 0.25, 0.3275], ["F", "8d", 0.086, 0.5199, 0.8809], ["F", "8d", 0.1622, 0.014, 0.4804], ["F", "8d", 0.2142, 0.5016, 0.2266]], "relaxed_in": "r²SCAN", "starting_structure": "a guess, made by putting other elements into another crystal's structure, and relaxing or resizing it with learned potentials"}, "ground_state": {"method": "r²SCAN", "program": "dft", "energy_above_hull_meV_per_atom": 2, "magnetic_order": "none"}, "notes_on_the_results": {"notes": ["Where the asymmetry is near 1, Vzz's sign and axis say little."]}, "run_times": {"this_property": ["r²SCAN single point with electric field gradients (40 atoms, 72 k-points): 23 s on 16 vCPUs (AMD EPYC)."]}}